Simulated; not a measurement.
{"formula": "CdP2", "space_group": "P4_32_12", "property": "the electronic and static permittivities, Born charges and optical vibrations at Γ", "method": {"name": "the dielectric response, starting from the crystal as relaxed in r²SCAN", "program": "our DFT code", "run_in": "r²SCAN", "as_run": ["Our DFT code calculated the response to a field and the vibrations at Γ by perturbation theory in r²SCAN, for the relaxed crystal."], "by_quantity": ["birefringence: r²SCAN, of the electrons alone, at long wavelengths; in size", "refractive index: r²SCAN, of the electrons alone, at long wavelengths"], "in_general": "Perturbation theory gives the electronic permittivity and, except in most magnets, the Born charges. Where it can't take the ground state's functional, another stands in. Harmonic vibrations give the ions' part. Against measurements, r²SCAN's electronic permittivity was typically 5% off (HSE06's 2%), at worst 31% high or 66% low, and the top frequency 3%. Across 120 crystals, r²SCAN's static permittivity was typically 4% off below 20, and 21% above. Our DFT code gives the electrons' response and force constants. A repeat uses VASP. Our own scripts take slopes where runs give only forces or Berry phases, impose symmetry and sum rules, find the modes, and apply Gonze and Lee's formulas."}, "notes": ["Our DFT code calculated the response to a field and the vibrations at Γ by perturbation theory in r²SCAN, for the relaxed crystal."], "values": {"electronic_permittivity": 8.91, "static_permittivity": 10.7, "refractive_index": 2.985, "birefringence": 0.097, "lowest_optical_vibration_at_Γ_in_cm⁻¹": 40, "highest_vibration_at_Γ_without_the_longitudinal_shift_in_cm⁻¹": 467, "highest_vibration_at_Γ_with_the_longitudinal_shift_in_cm⁻¹": 468}, "structure": {"cell": {"a": 5.318, "c": 19.835}, "sites": [["Cd", "8b", 0.1264, 0.3478, 0.2016], ["P", "8b", 0.0202, 0.0231, 0.6261], ["P", "8b", 0.1925, 0.7147, 0.4348]], "relaxed_in": "r²SCAN", "starting_structure": "a calculated one from the Materials Project"}, "notes_on_the_results": {"notes": ["Electronic permittivity ε∞, with the ions held: 9.10 in the plane of a and b and 8.53 along c, with a mean of 8.91. Well below the gap and above the vibrations, the mean gives a refractive index of 2.985, and the birefringence is 0.097, with the lower index for a field along c.", "Born charges in e, as means over directions: Cd +1.83 (principal values +1.43, +1.83 and +2.22), P1 −0.99 (principal values −1.35, −1.30 and −0.33), P2 −0.84 (principal values −1.36, −1.08 and −0.06).", "Static permittivity, with the ions free and the cell held: 10.9 in the plane of a and b and 10.4 along c, with a mean of 10.7. Of the 1.80 that the ions add to the mean, 0.59 comes from the vibration at 180 cm⁻¹ (kinetic energy 64% P and 36% Cd), 0.45 from that at 202 cm⁻¹ (64% P and 36% Cd) and 0.20 from that at 117 cm⁻¹ (81% P and 19% Cd). The polar vibrations' mean frequency, weighted by what each adds and taken over inverse squares, is 170 cm⁻¹. That leaves out those under 81 cm⁻¹, which together add only 0.08.", "Optical vibrations at Γ, without the longitudinal shift, run from 40 to 467 cm⁻¹, and number 69. The lowest one's kinetic energy is 70% Cd and 30% P, and the highest one's 100% P. With the field that a long polar wave brings, the highest frequency in any direction is 468 cm⁻¹."]}, "run_times": {"this_calculation": ["Our DFT code, r²SCAN DFPT Γ-point phonons, permittivity and Born charges with their ground state (24 atoms, 32 k-points, 400-point k-mesh for the field's response in a reduced basis): 2.5 min on one H100 GPU."]}}